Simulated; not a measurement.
{"formula": "HfTaCAs", "space_group": "P-3m1", "property": "relaxed structure and formation energy", "method": {"name": "r²SCAN", "program": "dft", "known_error": "On compounds other than oxides and halides in our tests, it missed measured formation enthalpies by 0.06 eV per atom and volumes by 1.6% on average. Its competing phases and elements may have used any of our builds. Put on one zero, their energies agreed within 0.13 meV per atom in nine of ten, but about one magnetic run in fifty ended in another state."}, "notes": ["A learned potential took the relaxation's first steps, and DFT finished it. No distortion of lower symmetry was looked for, except any that an order of spins or orbitals brings, so the crystal may be unstable against one.", "The values with spin–orbit coupling rest on a further run, with no atom moved. All the others leave it out.", "The hull is built from a list of measured and predicted phases of these elements, in the same method. Most of those were relaxed by a learned potential and then loosely by DFT, which in a few left the potential's cell as it was.", "In our tests the cohesive energies of 22 transition metals missed by 0.4 eV per atom on average, and a compound carries its elements' errors in proportion.", "The states at the Fermi level are averaged over about 0.1 eV.", "A label such as C1 counts that element's sites, in the structure's order.", "Our list of phases has no other structure of this formula, so none was compared."], "values": {"formation_energy_eV_per_atom": -0.924, "energy_above_hull_meV_per_atom": 0, "cohesive_energy_eV_per_atom": 7.12, "band_gap_eV": 0.0, "states_at_fermi_level_per_eV_per_atom": 0.15, "unenhanced_sommerfeld_coefficient_mJ_per_K2_per_mol_of_atoms": 0.34, "density_g_per_cm3": 12.43, "volume_Å3_per_atom": 14.9, "magnetic_order": "none", "formation_energy_with_spin_orbit_eV_per_atom": -0.923, "band_gap_with_spin_orbit_eV": 0.0, "states_at_fermi_level_with_spin_orbit_per_eV_per_atom": 0.14, "dimensions_of_bonding": 3, "is_polar": false, "nearest_neighbours_Å": {"Ta–C": 2.24, "Hf–C": 2.3, "Ta–As": 2.65}, "neighbours": {"Hf": "3 C at 2.30 Å, 3 As at 2.74 Å, 9 Hf (3 at 3.14 and 6 at 3.37 Å) and 1 Ta at 3.72 Å [HfC₃As₃ octahedron, angles 76 to 94°]", "Ta": "3 C at 2.24 Å, 3 As at 2.65 Å, 9 Ta (3 at 2.96 and 6 at 3.37 Å) and 1 Hf at 3.72 Å [TaC₃As₃ octahedron, angles 79 to 97°]", "C1": "6 Hf at 2.30 Å", "C2": "6 Ta at 2.24 Å", "As": "3 Ta at 2.65 Å and 3 Hf at 2.74 Å"}, "lowest_mixture_of_other_formulas": [{"formula": "Hf2Ta4C3As3", "space_group": "C2/c", "share_of_atoms": 0.6, "formation_energy_eV_per_atom": -0.846, "structure_is_from": "OQMD"}, {"formula": "HfAs", "space_group": "P6_3/mmc", "share_of_atoms": 0.2, "formation_energy_eV_per_atom": -1.151, "structure_is_from": "the Materials Project"}, {"formula": "HfTaC2", "space_group": "R-3m", "share_of_atoms": 0.2, "formation_energy_eV_per_atom": -0.931, "structure_is_from": "the Materials Project"}], "energy_above_that_mixture_meV_per_atom": 0}, "structure": {"cell": {"a": 3.368, "c": 12.135}, "sites": [["Hf", "2d", "1/3", "2/3", 0.1015], ["Ta", "2d", "1/3", "2/3", 0.4083], ["C", "1a", 0, 0, 0], ["C", "1b", 0, 0, 0.5], ["As", "2d", "1/3", "2/3", 0.7399]], "relaxed_in": "r²SCAN", "before_relaxation": {"source": "a calculated one from the Open Quantum Materials Database", "space_group": "P-3m1", "cell": {"a": 3.367, "c": 12.268}, "sites": [["Hf", "2d", "1/3", "2/3", 0.1008], ["Ta", "2d", "1/3", "2/3", 0.408], ["C", "1a", 0, 0, 0], ["C", "1b", 0, 0, 0.5], ["As", "2d", "1/3", "2/3", 0.7405]]}}, "notes_on_the_results": {"notes": ["Through its 3 C and 3 As, Hf shares a face with 1 Ta, edges with 9 Hf, and corners with 3 Hf (Hf–C–Hf 180°) and 6 Ta. Through its 3 C and 3 As, Ta shares a face with 1 Hf, edges with 9 Ta, and corners with 6 Hf and 3 Ta (Ta–C–Ta 180°).", "The formation energy is relative to hcp Hf, bcc Ta, graphite and black As (not its usual form).", "The relaxed crystal is itself among the listed phases, one from OQMD.", "No lower state came from starting with parallel spins.", "Its electrons could fill whole bands, but these overlap the next by at least 1.05 eV."]}, "run_times": {"relaxation_and_ground_state": ["The learned potential PET-MAD, first guess at the structure, which DFT may not use (8 atoms): 13 s on 4 vCPUs (AMD EPYC).", "r²SCAN single point, 5 runs (8 atoms): from 8 s (98 k-points, spin-polarised) to 17 s (900 k-points) on 4 vCPUs (AMD EPYC), summing to 52 s.", "r²SCAN relaxation (8 atoms, 363 k-points, 6 steps): 17 s on 4 vCPUs (AMD EPYC).", "r²SCAN single point with band energies (8 atoms, 576 k-points, bands at 232 k-points): 9 s on 16 vCPUs (AMD EPYC).", "r²SCAN single point with density of states (8 atoms, 225 k-points, 1,800-point k-mesh for the density of states): 12 s on 4 vCPUs (AMD EPYC).", "r²SCAN+SOC single point with density of states (8 atoms, 225 k-points, 1,800-point k-mesh for the density of states): 21 s on 16 vCPUs (AMD EPYC).", "Together these used 14 vCPU-minutes."]}}